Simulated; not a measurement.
{"formula": "RbTlIrF6", "space_group": "P-31c", "property": "magnetic ground state among collinear orders", "method": {"name": "r²SCAN", "program": "The DFT code, and the DFT code for spin–orbit coupling, in r²SCAN's locally collinear form", "known_error": "On insulators without a U in our tests, it told rightly whether a magnet has a net moment or is an antiferromagnet in 124 of 135, missed measured ordered moments by 0.4 μB on average, and gave an order to 9 of 22 that really have none. Its competing phases and elements may have used any of our builds. Put on one zero, their energies agreed within 0.13 meV per atom in nine of ten, but about one magnetic run in fifty ended in another state."}, "notes": ["The moments are spins alone, and a site's is that within a sphere whose radius is about 0.4 of its atom's shortest bond. That holds only a third to three quarters of a 4d or 5d ion's spin.", "The values with spin–orbit coupling rest on a further run, with no atom moved and the spins started along c. All the others leave it out.", "The magnetic orders were compared without spin–orbit coupling, which is strong on Ir, and can change which is lowest."], "caution": "Some of these results are doubtful; see the notes after them.", "structure": {"cell": {"a": 6.789, "c": 8.007}, "sites": [["Rb", "2c", "1/3", "2/3", 0.25], ["Tl", "2b", 0, 0, 0], ["Ir", "2d", "2/3", "1/3", 0.25], ["F", "12i", 0.0974, 0.4235, 0.6163]], "relaxed_in": "r²SCAN", "starting_structure": "a calculated one from the Alexandria database"}, "values": {"magnetic_order": "antiferromagnetic", "kind_of_order_is_decided_in_this_method": false, "net_moment_μB_per_formula_unit": 0.0, "site_moments_μB": {"Ir": [0.51, -0.51], "F": [0.06, -0.06, 0.0]}, "with_spin_orbit": {"sizes_of_spin_moments_μB": {"Ir": 0.03}}, "without_it_on_the_same_k_points": {"sizes_of_spin_moments_μB": {"Ir": 0.51}}, "list_of_orders_from_another_structure_or_filling": [{"order": "spins opposed in 2/3 of the Ir–Ir pairs at 5.57 Å and 2/3 at 6.79 Å", "energy_meV_per_magnetic_atom": -94}, {"order": "spins opposed in half of the Ir–Ir pairs at 5.57 Å and 2/3 at 6.79 Å", "energy_meV_per_magnetic_atom": -94}, {"order": "spins opposed in 1/3 of the Ir–Ir pairs at 5.57 Å and 2/3 at 6.79 Å", "energy_meV_per_magnetic_atom": -94}, {"order": "parallel spins", "energy_meV_per_magnetic_atom": 0}, {"order": "the ground state's order (spins opposed in all of the Ir–Ir pairs at 5.57 Å and none at 6.79 Å)", "energy_meV_per_magnetic_atom": 25}]}, "ground_state": {"method": "r²SCAN", "program": "The DFT code, and the DFT code for spin–orbit coupling, in r²SCAN's locally collinear form", "energy_above_hull_meV_per_atom": 44}, "notes_on_the_results": {"notes": ["By their coarse meshes of k-points, the list's energies can be several meV off.", "The magnetic order is undecided, since the lowest states are too close to rank with confidence. One of them has a net moment of 1.0 μB per formula unit, and the values are for another. Spins are opposed in all of the Ir–Ir pairs at 5.60 Å and in none at 6.79 Å. The spins form alternating (001) layers, 4.0 Å apart.", "This is the lowest state found from 14 collinear starts. The list's distances and energies, per Ir, are from rougher runs with fewer k-points, on the structure to which parallel spins first relaxed. With the two compared states relaxed and with the full k-points, this state lies 0.9 meV per Ir below parallel spins. The list leaves out further states, from +12.4 up. In the list, the states at 0 and +25 are metals.", "The starting structure's symmetry leaves electrons in a partly filled degenerate level, which this order's lower symmetry splits. Parallel spins weren't found with the same distortion, so the small difference between the two may hold more than a coupling of the spins.", "A distortion to a lower symmetry strains the crystal by up to 0.7% and shifts atoms by up to 0.06 Å, which is averaged out in the structure that is given. Before that averaging, Ir has 6 F (4 at 1.93 and 2 at 1.98 Å).", "The list is from before parallel spins gained 104 meV per Ir, so its differences hold much of that gain, and aren't couplings of the spins.", "Without a U, the gap in r²SCAN of a compound with moments on an open d shell can be several times too narrow.", "The two runs' gaps are 0.71 eV with the coupling and 0.57 eV without it. The gap with the coupling is given as it stands, so its difference from the ground state's own gap includes the change of PAW data. The spins' common axis was held where it started, and another may be lower in energy.", "With spin–orbit coupling, Ir's spin density can point many ways within each atom, and r²SCAN has no unique form for that. The run with it takes the locally collinear form, which follows the spin's direction at each point. The gap and Ir's spin can depend strongly on that choice, and on the code. The projected form, which is the DFT code's default and takes only the spin along one axis, tends to give narrower gaps, and the multicollinear form wider ones. None is known to be the most accurate.", "The integral of the spin density's size, whatever its direction, is 1.07 μB per formula unit with the coupling and 1.07 without it."]}}